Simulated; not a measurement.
{"formula": "CaLa3Ga2", "space_group": "Pmc2_1", "property": "Bader charges", "method": {"name": "r²SCAN, with Bader's analysis of the density", "program": "our DFT code", "known_error": "In our tests on over 100 crystals, our DFT code's and VASP's mean charges of an element differed by 0.01 e in the median, and by about 0.3 e at most, in perchlorates, where our DFT code's match a calculation with all the electrons."}, "notes": ["Sites are numbered by element in the order of the structure's list, and are given only where an element's atoms differ by 0.05 e or more.", "A Bader charge is not an oxidation state: in a salt it's usually smaller, and in an alloy it also counts how the atoms share the space.", "Our own script averages the atoms' charges, and gives any maximum of the density on a bond between two like atoms of a non-metal or metalloid to those atoms.", "Electrons between the atoms, as in an electride, count as an atom's unless the density has a maximum there."], "caution": "The crystal's structure or ground state is in some doubt; see the notes after the results.", "values": {"mean_charges_e": {"Ca": 1.18, "La": 0.93, "Ga": -1.98}, "charges_of_unlike_sites_e": {"La1": 0.98, "La2": 0.99, "La3": 0.82, "Ga1": -1.93, "Ga2": -2.03}, "mean_basin_volumes_Å3": {"Ca": 17.0, "La": 27.9, "Ga": 37.9}}, "structure": {"cell": {"a": 5.294, "b": 9.611, "c": 6.943}, "sites": [["Ca", "2a", 0, 0.0421, 0], ["La", "2a", 0, 0.3282, 0.3025], ["La", "2b", 0.5, 0.1671, 0.7175], ["La", "2b", 0.5, 0.4503, 0.0163], ["Ga", "2a", 0, 0.3426, 0.7777], ["Ga", "2b", 0.5, 0.1531, 0.2462]], "relaxed_in": "r²SCAN", "starting_structure": "a calculated one from the Alexandria database"}, "ground_state": {"method": "r²SCAN", "program": "our DFT code", "energy_above_hull_meV_per_atom": 27, "magnetic_order": "ferromagnetic"}, "notes_on_the_results": {"notes": ["The remaining notes are on the crystal's structure and ground state.", "DFT often gives a metal weak moments that the real one lacks, so this one's may not be real."]}, "run_times": {"this_property": ["Our DFT code, r²SCAN single point with Bader charges (12 atoms, 280 k-points, spin-polarised): 2.1 min on 16 vCPUs (AMD EPYC)."]}}